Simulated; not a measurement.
{"formula": "Co7Ni2", "space_group": "P-31m", "property": "Bader charges", "method": {"name": "r²SCAN, with Bader's analysis of the density", "program": "our DFT code", "known_error": "In our tests on over 100 crystals, our DFT code's and VASP's mean charges of an element differed by 0.01 e in the median, and by about 0.3 e at most, in perchlorates, where our DFT code's match a calculation with all the electrons."}, "notes": ["Sites are numbered by element in the order of the structure's list, and are given only where an element's atoms differ by 0.05 e or more.", "A Bader charge is not an oxidation state: in a salt it's usually smaller, and in an alloy it also counts how the atoms share the space.", "Our own script averages the atoms' charges, and gives any maximum of the density on a bond between two like atoms of a non-metal or metalloid to those atoms.", "Electrons between the atoms, as in an electride, count as an atom's unless the density has a maximum there.", "The remaining notes are on the crystal's structure and ground state.", "r²SCAN puts the magnetic metals Cr, Fe and Co too low in energy beside many of their compounds, so one that has been made can seem unstable, most of all where that element is among its competing phases.", "r²SCAN can give a metal moments that are too large, or that the real one lacks, and can choose the wrong order."], "structure": {"cell": {"a": 4.281, "c": 6.063}, "sites": [["Co", "1a", 0, 0, 0], ["Co", "6k", 0.3342, 0, 0.3345], ["Ni", "2c", "1/3", "2/3", 0]], "relaxed_in": "r²SCAN", "starting_structure": "a calculated one from the Alexandria database"}, "values": {"mean_charges_e": {"Co": 0.04, "Ni": -0.15}, "charges_of_unlike_sites_e": {"Co1": 0.12, "Co2": 0.03}, "mean_basin_volumes_Å3": {"Co": 10.6, "Ni": 10.9}}, "ground_state": {"method": "r²SCAN", "program": "our DFT code", "energy_above_hull_meV_per_atom": 32, "magnetic_order": "ferromagnetic"}, "run_times": {"this_property": ["Our DFT code, r²SCAN single point with Bader charges (9 atoms, 1,152 k-points, spin-polarised): 48 s on 16 vCPUs (AMD EPYC)."]}}